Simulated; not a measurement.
{"formula": "Nb2O5", "space_group": "C2/c", "property": "point defect", "of": {"defect": "O vacancy", "site": ["O", "8f", 0.1099, 0.4453, 0.9733]}, "method": {"name": "r²SCAN supercell at one k-point, searched from several starting structures in PBEsol, relaxed in VASP, given its energies by single points in our DFT code, corrected for its size, and set against HSE06's band edges, with VASP's changes of energy in a larger supercell of 168 atoms", "program": "VASP 6.6.1 for the supercells' structures, with our DFT code for their energies, our DFT code for the band edges and the permittivity, and pydefect 0.10.1 for the correction", "known_error": "Seven anion vacancies' levels were 0.6 eV from measured ones on average; formation energies were 0.5 eV off for Schottky and Frenkel pairs, nearly all in halides, and a like calculation of neutral oxygen vacancies was 0.8 eV off; those tests had no larger supercell. All those tests but the oxygen vacancies' had VASP's energies for the supercells, and not our DFT code's. The cells weren't relaxed again in our DFT code, which would usually change the energies only slightly. A capture's relaxation and emission peak are more sensitive to that."}, "notes": ["An element's sites are numbered in the order in which the structure lists them. In such a compound of Nb, HSE06's gap may be too wide as well as too narrow, and the levels' depths err with it. The edges' error also passes into the formation energies of charged states, and of those with a shallow or localised carrier.", "The remaining notes are on the crystal's structure and ground state.", "In a wide-gap oxide of Ti, V, Nb, Ta, Mo or W, the gap in r²SCAN is typically 0 to 15% below the measured edge of absorption, by our tests."], "caution": "Some of these results are doubtful; see the notes after them.", "structure": {"cell": {"a": 12.795, "b": 4.893, "c": 5.579, "beta": 104.56}, "sites": [["Nb", "8f", 0.1403, 0.2423, 0.251], ["O", "4e", 0, 0.1058, 0.25], ["O", "8f", 0.1099, 0.4453, 0.9733], ["O", "8f", 0.2055, 0.07, 0.6281]], "relaxed_in": "r²SCAN", "starting_structure": "a measured one from the Crystallography Open Database"}, "values": {"host_band_gap_eV": 4.07, "stable_charges": [2, 1, 0], "further_charges_may_be_stable": true, "transition_levels": [{"charges": "+2/+1", "above_valence_band_eV": 3.5, "below_conduction_band_eV": 0.57, "kind": "electron localised at the defect"}, {"charges": "+1/0", "above_valence_band_eV": null, "below_conduction_band_eV": null}], "formation_energy_with_fermi_level_at_valence_band_top_eV": {"+2": -5.29, "+1": -1.79, "0": null}, "formation_energy_with_fermi_level_in_mid_gap_eV": -1.22, "growth_for_these_energies": {"favours_the_defect": "most", "chemical_potentials_from_elements_at_0_K_eV": {"O": -3.2}, "in_equilibrium_with": ["solid Nb₁₂O₂₉ from the Materials Project"]}, "opposite_growth": {"chemical_potentials_from_elements_at_0_K_eV": {"O": -1.1}, "in_equilibrium_with": ["O₂ gas at 1000 K and 1 bar"], "adds_to_formation_energy_eV": 2.1}, "unpaired_electrons": {"+2": 0, "+1": 1}}, "ground_state": {"method": "r²SCAN", "program": "our DFT code", "energy_above_hull_meV_per_atom": 0, "magnetic_order": "none"}, "notes_on_the_results": {"notes": ["Charges from +2 to 0 were calculated, in a supercell of 70 atoms whose images lie 9.7 Å apart. There, at one mean-value k-point, away from Γ, VASP relaxed 17 defect structures with PBEsol, and then, with r²SCAN, the best at each charge that the defect held. A relaxation stops, often at its first step in the second functional, once it is predicted to gain under 4 meV more in the first or 8 meV in the second, and that gain is counted. One that runs out of steps may have up to 50 meV left. The size correction (after Kumagai and Oba) uses a static permittivity of 17 to 58 by axis. Each of three sites of O had its own search through the charges. The numbers here are for the site O2, on which the defect costs least in r²SCAN, to within 0.1 eV, in mid-gap.", "Aligned by the mean electrostatic potential, HSE06's valence-band top lies 0.70 eV below r²SCAN's, and its conduction-band bottom 0.35 eV above r²SCAN's, whose gap is 3.02 eV with the supercell's settings. Unless it is said below, a deep level stays put while those edges move, so its depth changes by that edge's shift.", "The formation energies and levels are from single points in our DFT code with r²SCAN, at the same k-point, on the structures that VASP relaxed: the perfect cell's and the defect's at a charge of +2, and also as the trapped electron distorts it. The elements' energies are our DFT code's too, as the chemical potentials are. The structures, the spins, the orbitals that decide which states count, the band masses, the changes in the larger supercell and the relaxation that follows a capture are VASP's. So are r²SCAN's own gap and band edges above, and the energy by which the perfect crystal traps a carrier, which therefore compares only roughly with the energies here. Any other structure's energy is VASP's, plus the two codes' difference at the nearest of those charges.", "With r²SCAN, VASP also relaxed the states that are stable or nearly so in a larger supercell, of 168 atoms whose images lie 12.8 Å apart, and corrected them likewise. That changed their energies by +0.02 eV at +2 and −0.05 eV at +1 with the electron trapped. The results include those changes, while the structures, the relaxation that follows a capture and any other state's energy are the first cell's. Counting from the valence-band top, the first cell alone gave (+2/+1) at 3.57 eV; (+1/0) not settled.", "At the level (+2/+1) the electron is localised on a single Nb (one with 5 O neighbours). Its energy is taken from the orbital that it fills, in the distorted cell with that orbital empty, since r²SCAN would spread it out, and moves with the conduction-band bottom from r²SCAN to HSE06. The level (+1/0) isn't given: a further electron may well be held like the one before it, but this method can't show how deeply. It isn't known whether the defect can turn negative.", "At a charge of +2, its 2 nearest Nb (at first 1.80 to 2.07 Å away) move by 0.2 to 0.5 Å outwards. At a charge of +1 the defect has the localised electron. 67% of its orbital is on one Nb. The Nb's 5 bonds to O, of 1.86 to 2.07 Å, lengthen by between 0.00 and 0.11 Å.", "No figures are given for its capture of a hole at a charge of +1, since the larger supercell changed the energies of the two charges, but the atoms' relaxation between them was calculated only in the smaller one.", "The levels on the other sites are only for information, and are from r²SCAN's energies in the first supercell, counted from HSE06's valence-band top. On O3 it costs 0.62 eV more in mid-gap, and has (+2/+1) at 3.66 eV; (+1/0) not settled. On O1 it costs 0.76 eV more in mid-gap, and has (+2/0) at 3.59 eV. So a lower state on another site may have been missed.", "These numbers aren't settled, and are only for information. With the Fermi level at the valence-band top, the formation energy came out at 2.26 eV or less at a charge of 0. A bound isn't a run's energy, but that of the next charge with a weakly bound carrier added.", "O₂ is taken as no richer than at 1000 K and 1 bar, and all else is at 0 K. With the Fermi level less than 2.65 eV above the valence-band top its energy is below zero, so it would form until it had pushed the Fermi level back."]}, "run_times": {"this_property": ["Our DFT code, r²SCAN single point, 4 runs: from 4 s (14 atoms, 60 k-points) to 21 s (69 atoms, 1 k-point, charged cell) on 4 vCPUs, summing to 56 s.", "Our DFT code, HSE06 single point with band energies (14 atoms, 36 k-points, bands at 7 k-points): 54 s on 16 vCPUs (AMD EPYC).", "Our DFT code, r²SCAN single point with band energies, 2 runs (14 atoms, 120 k-points): 5 s (bands at 4 k-points) and 21 s (bands at 15 k-points) on 4 vCPUs.", "Our DFT code, r²SCAN DFPT Γ-point phonons, permittivity and Born charges with their ground state (14 atoms, 60 k-points, 60-point k-mesh for the density and further k-points of its own for the field's response): 16 s on 16 vCPUs (AMD EPYC).", "pydefect, finite-size charge corrections, 28 runs: 2 to 5 s each on 4 vCPUs, summing to 74 s.", "Its runs, timed or not, include those on the perfect crystal, and any on an element, but not those behind its hull of competing phases."]}}